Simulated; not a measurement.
{"reaction": "[Pt(OH)₄(H₂O)₂] + C₂H₅NO₂ ⇌ [Pt(C₂H₄NO₂)(OH)₃(H₂O)] + 2 H₂O", "what": "Exchange of hydroxide, oxide or water for C₂H₅NO₂, to give Pt(IV) with 1 × glycinate, at a net charge of 0", "ligand": {"name": "glycinate", "as_a_neutral_molecule": "C₂H₅NO₂", "SMILES_without_its_movable_protons,_and_with_its_donors_numbered": "[NH2:1]CC([O-:2])=[O:3]"}, "about": "An equilibrium in water at 25 °C and infinite dilution, of the sort that decides what wet etches, cleans and polishes dissolve and keep in solution. A complex here has one central atom, and is given in its lowest form found, with whatever number of bound waters that has. Ions and ligands are crossed to fill series, so many of these species would really precipitate, polymerise or react further, or form too slowly to be seen, and none of that is considered.", "series": ["Exchange of hydroxide, oxide or water for C₂H₅NO₂, to give M(IV) with 1 × glycinate, at a net charge of 0", "Exchange of hydroxide, oxide or water for L, with a charge of 0, to give Pt(IV) with 1 × L, at a net charge of 0", "Exchange of hydroxide, oxide or water for C₂H₅NO₂, to give Pt(IV) with n × glycinate, at a net charge of 0", "Exchange of hydroxide, oxide or water for C₂H₅NO₂, to give Pt(IV) with 1 × glycinate, at a net charge of q"], "method": {"solvent": "There are two models of the water, both inside a continuum. The fuller one gives each solute 12 explicit outer waters, beyond any that are bound to its centre. The other has no outer waters. The continuum has no hydrogen bonds, and hydrates small or highly charged ions too weakly, so without outer waters a reaction that neutralises charge is often too favourable by many powers of ten.", "structures": "The learned potential OrbMol-v2, with a cheap continuum and corrections from DFT, searched the number of bound waters, the donors, the protons' places, the shape and the conformation. The lowest forms were then relaxed in B3LYP-D4 by PySCF, in C-PCM water with SMD's radii, with def2-SVP on H to F, def2-TZVP on heavier atoms (less the main groups' f functions), and diffuse functions on N, chalcogens and halogens. They were ranked by their free energy in ωB97M-V, the main method, less 8 kJ/mol for each bound water, which is our estimate of its gain from outer waters. The lowest was given outer waters, as were any close second and any likely form with one or two more bound waters, which may last only among outer ones. The lowest of those was then taken, by that method and the potential's vibrations, or by DFT's own where those were in doubt. It's used in every method. The model with no outer waters uses the form from which that cluster was begun, which needn't be its own lowest. Except under its clusters, a species is described below as it is with no outer waters.", "outer_waters": "The learned potential searched about 250 arrangements of the outer waters on that form, and B3LYP-D4 relaxed the whole of the likeliest cluster in which the solute keeps its protons and ligands. Its vibrations are from one-sided differences of DFT's forces, less the potential's estimate of their anharmonic error. A solute X has the chemical potential of X(H₂O)₁₂, less that of (H₂O)₁₂ at a twelfth of the liquid's concentration. One minimum so stands for the liquid's many arrangements. Bound waters may come off as it relaxes, which leaves more than 12 outer ones, and those further ones are subtracted at water's own chemical potential. The solute's conformation isn't searched again among the waters, so it may keep an inner hydrogen bond that they would really open. A free ligand, or an ion with only water's ligands, usually has the mean of two or three independent searches. Any CCSD(T) value with outer waters is ωB97M-V's, plus what CCSD(T) changes in the reaction without them, in which each proton is for this counted as H₃O⁺ less H₂O. There is none if a species has another form among the waters.", "free_energies": "All methods share the terms for nuclear motion: a rigid rotor with B3LYP-D4's unscaled harmonic vibrations, from differences of its forces, with Grimme's free-rotor entropy for modes under about 100 cm⁻¹. Small imaginary wavenumbers, which waters' nearly free turns often give, count as real. The terms include the spin's multiplicity and the symmetry number, which for a complex and its clusters is that of its donors on the nearest ideal polyhedron, halved if it's chiral and its ligand isn't. A linear complex has the whole molecule's, if that is larger. Other forms, conformers and orbital degeneracy aren't counted. Solutes are at 1 mol/L, and water is the pure liquid.", "energies": "Final energies are single points by PySCF, in the def2-TZVPD basis with density fitting, in SMD's continuum of water at 25 °C, with SMD18's radii for Br and I and at least 2 Å for each metal. Elements past Kr have def2's scalar-relativistic core potentials, and there is no other relativity, no spin–orbit coupling and no counterpoise correction. The second continuum is C-PCM, with 1.2 times the van der Waals radii (1.32 Å for H, and at least 2.4 Å for metals) and no surface tensions. The values in a vacuum are on the same structures. There most ions with two or more negative charges don't bind their last electrons, which only the basis holds in. CCSD(T) is a composite estimate of its basis limit in a vacuum, with ωB97M-V's solvation energy added: Hartree–Fock in quadruple zeta, MP2's correlation extrapolated from triple and quadruple zeta (both by PySCF), and Psi4's DLPNO-CCSD(T) less its local MP2 in triple zeta, with its normal cut-offs, but for a tight one on pairs and looser ones on triples. The bases are jun-cc-pV(n+d)Z for H, B to F and Al to Cl, cc-pwCVnZ for the d block, and aug-cc-pwCVnZ less its highest diffuse shell for the heavier p block, with core potentials from Cu on. The d block's outer cores and the heavier p block's d shells are correlated, and other cores are frozen. On 14 small reactions of ours, the local approximation was 0.014 eV (0.6% of their mean size) from canonical CCSD(T) on average, and at most 0.04 eV (3%), and bound every complex a little too weakly.", "water": "With outer waters, a water molecule's chemical potential is the step from (H₂O)₁₂ to (H₂O)₁₃, by the means of about 16 searches of each. Without them, it's that of one molecule in the continuum, at 55.34 mol/L.", "properties": "Charges, spins and Wiberg's bond orders are of ωB97M-V's orbitals in SMD, in intrinsic atomic orbitals that are built on the free atoms' Hartree–Fock orbitals. The frontier levels are that calculation's too, where the lowest empty one is often a diffuse state, and the dipole is about the centre of mass.", "tests": "Of 464 species that were searched again with twice the starts, 13 came out over 14 kJ/mol lower with outer waters, which is 2.5 powers of ten in a constant, and 13 as much higher. The largest fall was 25 kJ/mol. Of 925 searches of outer waters on ions that had several, 1 ended over 25 kJ/mol above their middle one, or the lower of two. Such a stray is left out, but wouldn't be noticed in a complex with a ligand, which nearly always has only one. In 189 reactions with no outer waters, ωB97M-V/def2-QZVPPD was 2.9 kJ/mol from the main method on average (4.2% of their free energies' mean size). In 189 reactions with no outer waters, ωB97M-V by Psi4 was 0.9 kJ/mol from the main method on average (1.3% of their free energies' mean size).", "runs": "The runs below include those on rival forms, whose warnings needn't apply to the forms that are used."}, "results": [{"model": "with 12 outer waters", "equation": "[Pt(OH)₄(H₂O)₂] + C₂H₅NO₂ ⇌ [Pt(C₂H₄NO₂)(OH)₃(H₂O)] + 2 H₂O", "known_error": "We found too few measured constants of this sort to check it. As a rough guide, this is the check of our binding constants. Against 553 binding constants that were measured, or follow from measured constants, ωB97M-V's values with 12 outer waters were 2.5 powers of ten off on average (50% of their mean size), with a mean error of +1.8.", "scatter": "Independent searches of one solute's outer waters scatter by about 6 kJ/mol, which here is a standard deviation of about 1.3 in the value.", "log₁₀ K of exchange": {"ωB97M-V": 11.8, "PBE0-D3(BJ)": 12.0, "r²SCAN-D4": 10.0, "CCSD(T)": 13.4}, "agreement": "The 4 methods agree in sign, and span 3.4, or 29% of ωB97M-V's value. They share the structures and the model of the water, whose errors aren't in that spread."}, {"model": "with no outer waters", "equation": "[Pt(OH)₄(H₂O)₂] + C₂H₅NO₂ ⇌ [Pt(C₂H₄NO₂)(OH)₃(H₂O)] + 2 H₂O", "known_error": "We found too few measured constants of this sort to check it. As a rough guide, this is the check of our binding constants. Against 553 binding constants that were measured, or follow from measured constants, ωB97M-V's values with no outer waters were 9.3 powers of ten off on average (185% of their mean size), with a mean error of +9.3.", "log₁₀ K of exchange": {"ωB97M-V": 16.8, "PBE0-D3(BJ)": 17.5, "r²SCAN-D4": 16.2, "LC-ωPBE-D3(BJ)": 18.0, "CCSD(T)": 18.4}, "agreement": "The 5 methods agree in sign, and span 2.2, or 13% of ωB97M-V's value. They share the structures and the model of the water, whose errors aren't in that spread.", "in_another_continuum": {"ωB97M-V in C-PCM": 19.8}}], "free_energy's_parts_kJ_per_mol": {"ωB97M-V energy in a vacuum": -189.5, "ωB97M-V SMD solvation": 107.2, "B3LYP-D4 nuclear motion, with spin and symmetry": -13.4, "total with no outer waters": -95.7, "ωB97M-V change to the model with outer waters": 28.6, "total with 12 outer waters": -67.1}, "species": [{"species": "[Pt(OH)₄(H₂O)₂]", "spin": "singlet", "spins_tried": ["singlet"], "coordination_number": 6, "shape": "octahedral", "opposite_each_other": ["H₂O and OH", "H₂O and OH", "OH and OH"], "bonds_to_the_centre": [{"donor": "OH", "B3LYP-D4_lengths_Å": [1.96, 1.961, 2.013, 2.013], "ωB97M-V_bond_orders": [0.61, 0.61, 0.46, 0.46]}, {"donor": "H₂O", "B3LYP-D4_lengths_Å": [2.11, 2.11], "ωB97M-V_bond_orders": [0.27, 0.27]}], "ωB97M-V_charges_e": {"Pt": 1.73, "H₂O, on average": 0.2, "OH, on average": -0.53}, "most_positive_proton": {"on": "O", "ωB97M-V_charge_e": 0.446, "B3LYP-D4_bond_length_Å": 0.976}, "ωB97M-V_levels_eV": {"highest filled": -9.927, "lowest empty": 0.267}, "ωB97M-V_dipole_D": 5.08, "ωB97M-V_SMD_solvation_energy_kJ_per_mol": -150.3, "CCSD_T1_diagnostic": 0.0178, "B3LYP-D4_zero_point_energy_kJ_per_mol": 275.7, "symmetry_number": 2, "searched": {"relaxations by the learned potential": 264, "constitutions ranked by DFT": 6, "forms that DFT began to relax": 5}, "its_clusters_with_outer_waters": [{"hydrogen_bonds_given_to_the_outer_waters": 7, "hydrogen_bonds_taken_from_them": 9, "ωB97M-V_charge_on_them_e": -0.14, "B3LYP-D4_bonds_to_the_centre_Å": {"OH": [1.979, 1.993, 2.022, 2.022], "H₂O": [2.074, 2.089]}, "ωB97M-V_chemical_potential_less_that_with_no_outer_waters_kJ_per_mol": -37.2}, {"hydrogen_bonds_given_to_the_outer_waters": 7, "hydrogen_bonds_taken_from_them": 8, "ωB97M-V_charge_on_them_e": -0.11, "B3LYP-D4_bonds_to_the_centre_Å": {"OH": [1.987, 1.99, 2.021, 2.023], "H₂O": [2.07, 2.08]}, "ωB97M-V_chemical_potential_less_that_with_no_outer_waters_kJ_per_mol": -41.6}, {"hydrogen_bonds_given_to_the_outer_waters": 5, "hydrogen_bonds_taken_from_them": 8, "ωB97M-V_charge_on_them_e": -0.11, "B3LYP-D4_bonds_to_the_centre_Å": {"OH": [1.981, 1.986, 2.012, 2.028], "H₂O": [2.068, 2.076]}, "ωB97M-V_chemical_potential_less_that_with_no_outer_waters_kJ_per_mol": -37.9}]}, {"species": "C₂H₅NO₂", "spin": "singlet", "the_ligands'_movable_protons_are_on": {"amine N": 1}, "most_positive_proton": {"on": "N", "ωB97M-V_charge_e": 0.39, "B3LYP-D4_bond_length_Å": 1.029}, "ωB97M-V_most_negative_donor's_charge_e": -0.76, "ωB97M-V_levels_eV": {"highest filled": -9.966, "lowest empty": 1.012}, "ωB97M-V_dipole_D": 15.44, "ωB97M-V_SMD_solvation_energy_kJ_per_mol": -195.6, "CCSD_T1_diagnostic": 0.016, "B3LYP-D4_zero_point_energy_kJ_per_mol": 213.5, "symmetry_number": 1, "searched": {"relaxations by the learned potential": 264, "constitutions ranked by DFT": 4, "forms that DFT began to relax": 11}, "its_clusters_with_outer_waters": [{"hydrogen_bonds_given_to_the_outer_waters": 3, "hydrogen_bonds_taken_from_them": 3, "ωB97M-V_charge_on_them_e": -0.06, "ωB97M-V_chemical_potential_less_that_with_no_outer_waters_kJ_per_mol": -8.4}, {"hydrogen_bonds_given_to_the_outer_waters": 2, "hydrogen_bonds_taken_from_them": 3, "ωB97M-V_charge_on_them_e": -0.11, "ωB97M-V_chemical_potential_less_that_with_no_outer_waters_kJ_per_mol": -5.4}, {"hydrogen_bonds_given_to_the_outer_waters": 3, "hydrogen_bonds_taken_from_them": 5, "ωB97M-V_charge_on_them_e": -0.12, "ωB97M-V_chemical_potential_less_that_with_no_outer_waters_kJ_per_mol": -6.4}]}, {"species": "[Pt(C₂H₄NO₂)(OH)₃(H₂O)]", "spin": "singlet", "spins_tried": ["singlet"], "coordination_number": 6, "shape": "octahedral", "opposite_each_other": ["H₂O and OH", "OH and amine N of C₂H₄NO₂", "OH and carboxyl O of C₂H₄NO₂"], "bonds_to_the_centre": [{"donor": "carboxyl O of C₂H₄NO₂", "B3LYP-D4_lengths_Å": [2.048], "ωB97M-V_bond_orders": [0.35]}, {"donor": "amine N of C₂H₄NO₂", "B3LYP-D4_lengths_Å": [2.075], "ωB97M-V_bond_orders": [0.4]}, {"donor": "OH", "B3LYP-D4_lengths_Å": [1.963, 1.981, 1.995], "ωB97M-V_bond_orders": [0.61, 0.54, 0.5]}, {"donor": "H₂O", "B3LYP-D4_lengths_Å": [2.109], "ωB97M-V_bond_orders": [0.27]}], "ωB97M-V_charges_e": {"Pt": 1.69, "C₂H₄NO₂": -0.35, "OH, on average": -0.52, "H₂O": 0.21}, "most_positive_proton": {"on": "O", "ωB97M-V_charge_e": 0.452, "B3LYP-D4_bond_length_Å": 0.975}, "ωB97M-V_levels_eV": {"highest filled": -10.104, "lowest empty": 0.267}, "ωB97M-V_dipole_D": 11.66, "ωB97M-V_SMD_solvation_energy_kJ_per_mol": -177.1, "CCSD_T1_diagnostic": 0.0181, "B3LYP-D4_zero_point_energy_kJ_per_mol": 362.6, "symmetry_number": 0.5, "searched": {"relaxations by the learned potential": 176, "constitutions ranked by DFT": 14, "forms that DFT began to relax": 9}, "B3LYP-D4_harmonic_wavenumbers_cm⁻¹": "66 91 98 163 167 172 198 207 213 222 235 251 256 298 314 386 416 497 537 569 580 601 610 659 731 774 793 919 954 987 1000 1040 1053 1168 1176 1317 1333 1371 1420 1575 1586 1680 3096 3161 3463 3529 3686 3738 3740 3758 3761", "B3LYP-D4_atoms_Å": "Pt 0.000 0.000 0.000; N -0.290 -0.821 -1.883; C -0.959 0.176 -2.757; C -0.792 1.601 -2.239; O -0.400 1.740 -1.004; O -1.057 2.561 -2.960; H 0.621 -1.089 -2.272; H -0.849 -1.677 -1.818; H -0.579 0.110 -3.785; H -2.038 -0.033 -2.774; O 0.394 -1.733 0.877; O 2.046 0.260 -0.439; O -1.915 -0.208 0.376; O 0.298 0.889 1.761; H 0.551 -1.508 1.809; H 2.397 1.075 -0.034; H 2.567 -0.472 -0.058; H -1.988 -1.063 0.833; H -0.581 0.981 2.163", "its_clusters_with_outer_waters": [{"hydrogen_bonds_given_to_the_outer_waters": 6, "hydrogen_bonds_taken_from_them": 7, "ωB97M-V_charge_on_them_e": -0.1, "B3LYP-D4_bonds_to_the_centre_Å": {"carboxyl O of C₂H₄NO₂": [2.023], "amine N of C₂H₄NO₂": [2.057], "OH": [1.982, 2.003, 2.023], "H₂O": [2.066]}, "ωB97M-V_chemical_potential_less_that_with_no_outer_waters_kJ_per_mol": -35.1}], "the_first_cluster's_B3LYP-D4_atoms_Å": "Pt 0.000 0.000 0.000; N 0.175 -0.890 -1.846; C -0.096 0.115 -2.903; C -0.726 1.384 -2.353; O -0.893 1.466 -1.071; O -1.044 2.317 -3.099; H 1.133 -1.264 -1.957; H -0.470 -1.697 -1.951; H 0.844 0.401 -3.394; H -0.763 -0.303 -3.671; O 0.870 -1.505 0.995; O 1.782 0.953 -0.431; O -1.805 -0.752 0.323; O -0.140 1.041 1.729; H 1.333 -1.126 1.763; H 1.774 1.854 0.011; H 2.652 0.452 -0.238; H -1.716 -1.586 0.825; H -1.035 0.892 2.073; O -1.548 -3.109 -2.506; H -2.336 -2.578 -2.252; H -1.386 -3.738 -1.769; O 1.875 -3.734 -0.173; H 1.052 -4.232 -0.364; H 1.552 -2.917 0.285; O -1.100 -3.157 1.711; H -0.282 -2.599 1.604; H -1.189 -3.344 2.657; O 1.817 0.178 3.326; H 1.421 -0.189 4.130; H 1.053 0.555 2.802; O 4.034 -1.207 2.416; H 3.246 -0.730 2.771; H 3.827 -2.147 2.529; O 3.971 -0.351 -0.185; H 3.728 -1.064 -0.820; H 4.019 -0.765 0.713; O 2.858 -2.081 -2.027; H 2.544 -2.838 -1.464; H 3.264 -2.475 -2.814; O -0.749 -4.785 -0.430; H -1.023 -5.708 -0.324; H -0.967 -4.335 0.424; O -0.186 4.500 -1.321; H -0.522 3.859 -1.979; H 0.341 5.131 -1.833; O -3.389 -1.182 -1.778; H -2.828 -0.983 -0.978; H -4.272 -1.379 -1.431; O 1.231 3.244 0.762; H 0.574 2.694 1.247; H 0.721 3.695 0.050; O -0.682 2.107 -5.857; H -0.782 2.169 -4.881; H 0.274 2.041 -5.999"}], "run_times": ["a search by a learned potential (OrbMol-v2, with a cheap continuum), with single points by B3LYP-D4 in C-PCM water in PySCF, 4 runs (3 to 15 atoms): 18 to 106 s each on 8 vCPUs (AMD EPYC, Intel Xeon).", "relaxation of the likeliest forms by B3LYP-D4 in C-PCM water, in PySCF, 2 runs (15 to 22 atoms): 292 to 569 s each on 8 vCPUs (AMD EPYC).", "a search by a learned potential (OrbMol-v2, with a cheap continuum), with single points and forces by B3LYP-D4 in C-PCM water in PySCF, 2 runs (15 to 22 atoms): 138 to 478 s each on 8 vCPUs (AMD EPYC, Intel Xeon).", "relaxation of the likeliest forms by B3LYP-D4 in C-PCM water, in PySCF, 3 runs (3 to 10 atoms): 17 to 198 s each on 4 vCPUs (AMD EPYC).", "vibrations by B3LYP-D4 in C-PCM water, in PySCF, 2 runs (3 to 10 atoms): 5 to 87 s each on 4 vCPUs (AMD EPYC).", "def2-TZVPD single points in PySCF, in four functionals in SMD water, and in ωB97M-V also in C-PCM and a vacuum, 9 runs (3 to 19 atoms): 11 to 726 s each on 4 vCPUs (AMD EPYC, Intel Xeon).", "vibrations by B3LYP-D4 in C-PCM water, in PySCF, 2 runs (15 to 19 atoms): 176 to 538 s each on 16 vCPUs (AMD EPYC).", "a search of outer waters by a learned potential (OrbMol-v2, with a cheap continuum), 7 runs (46 to 55 atoms): 462 to 1,175 s each on 32 vCPUs (AMD EPYC, Intel Xeon).", "relaxation with outer waters by B3LYP-D4 in C-PCM water, in PySCF, 7 runs (46 to 55 atoms): 357 to 1,018 s each on 16 vCPUs (AMD EPYC, Intel Xeon).", "vibrations with outer waters by B3LYP-D4 in C-PCM water, in PySCF, 11 runs (46 to 55 atoms): 1,447 to 2,401 s each on 32 vCPUs (AMD EPYC, Intel Xeon).", "def2-TZVPD single points in PySCF, in three functionals in SMD water, 6 runs (46 to 51 atoms): 569 to 1,348 s each on 16 vCPUs (AMD EPYC).", "def2-TZVPD single points in PySCF, in three functionals in SMD water (55 atoms): 887 s on 32 vCPUs (AMD EPYC)."]}